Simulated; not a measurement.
{"formula": "NiRh6Pt5", "space_group": "Immm", "property": "relaxed structure and formation energy", "method": {"name": "r²SCAN", "program": "dft", "known_error": "On magnetic metals in our tests, it missed measured formation enthalpies by 0.08 eV per atom and volumes by 2% on average. Its competing phases and elements may have used any of our builds. Put on one zero, their energies agreed within 0.13 meV per atom in nine of ten, but about one magnetic run in fifty ended in another state."}, "notes": ["A learned potential took the relaxation's first steps, and DFT finished it. No distortion of lower symmetry was looked for, except any that an order of spins or orbitals brings, so the crystal may be unstable against one.", "The values with spin–orbit coupling rest on a further run, with no atom moved and the spins started along c. All the others leave it out.", "The hull is built from a list of measured and predicted phases of these elements, in the same method. Most of those were relaxed by a learned potential and then loosely by DFT, which in a few left the potential's cell as it was.", "In our tests the cohesive energies of 22 transition metals missed by 0.4 eV per atom on average, and a compound carries its elements' errors in proportion.", "The states at the Fermi level are averaged over about 0.1 eV.", "A label such as Rh1 counts that element's sites, in the structure's order.", "The formation energy is relative to ferromagnetic fcc Ni, fcc Rh and fcc Pt.", "Our list of phases has no other structure of this formula, so none was compared.", "r²SCAN can give a metal moments that are too large, or that the real one lacks, and can choose the wrong order."], "structure": {"cell": {"a": 3.839, "b": 7.723, "c": 11.508}, "sites": [["Ni", "2a", 0, 0, 0], ["Rh", "4h", 0, 0.2565, 0.5], ["Rh", "8l", 0, 0.2465, 0.1651], ["Pt", "2d", 0.5, 0, 0.5], ["Pt", "4i", 0, 0, 0.3347], ["Pt", "4j", 0.5, 0, 0.1625]], "relaxed_in": "r²SCAN", "before_relaxation": {"source": "a calculated one from the Alexandria database", "space_group": "Immm", "cell": {"a": 3.882, "b": 7.767, "c": 11.649}, "sites": [["Ni", "2a", 0, 0, 0], ["Rh", "4h", 0, 0.2562, 0.5], ["Rh", "8l", 0, 0.2463, 0.1653], ["Pt", "2d", 0.5, 0, 0.5], ["Pt", "4i", 0, 0, 0.3347], ["Pt", "4j", 0.5, 0, 0.1633]]}}, "values": {"formation_energy_eV_per_atom": -0.021, "energy_above_hull_meV_per_atom": 29, "cohesive_energy_eV_per_atom": 5.5, "band_gap_eV": 0.0, "states_at_fermi_level_per_eV_per_atom": 1.38, "unenhanced_sommerfeld_coefficient_mJ_per_K2_per_mol_of_atoms": 3.25, "density_g_per_cm3": 16.08, "volume_Å3_per_atom": 14.22, "magnetic_order": "ferromagnetic", "kind_of_order_is_decided_in_this_method": true, "net_moment_μB_per_formula_unit": 5.18, "formation_energy_with_spin_orbit_eV_per_atom": -0.028, "band_gap_with_spin_orbit_eV": 0.0, "states_at_fermi_level_with_spin_orbit_per_eV_per_atom": 1.34, "dimensions_of_bonding": 3, "is_polar": false, "nearest_neighbours_Å": {"Rh–Pt": 2.65, "Ni–Pt": 2.68, "Ni–Rh": 2.69, "Pt–Pt": 2.7}, "neighbours": {"Ni": "4 Pt at 2.68 Å and 8 Rh at 2.69 Å [cuboctahedron]", "Rh1": "6 Pt (2 at 2.65, 2 at 2.75 and 2 at 2.76 Å), 2 Ni at 2.69 Å and 4 Rh at 2.70 Å [cuboctahedron]", "Rh2": "1 Ni at 2.69 Å, 4 Rh (2 at 2.70 and 2 at 2.74 Å) and 7 Pt at 2.70 to 2.79 Å [cuboctahedron]", "Pt1": "4 Pt at 2.70 Å and 8 Rh (4 at 2.73 and 4 at 2.76 Å) [cuboctahedron]", "Pt2": "4 Pt (2 at 2.70 and 2 at 2.76 Å) and 8 Rh (2 at 2.73, 4 at 2.74 and 2 at 2.75 Å) [cuboctahedron]", "Pt3": "8 Rh (2 at 2.65, 4 at 2.70 and 2 at 2.79 Å), 2 Ni at 2.68 Å and 2 Pt at 2.76 Å [cuboctahedron]"}, "shortest_distances_of_other_pairs_Å": {"Ni–Ni": 3.84}, "lowest_mixture_of_other_formulas": [{"formula": "Rh3Pt", "space_group": "I4/mmm", "share_of_atoms": 0.5, "formation_energy_eV_per_atom": -0.023, "structure_is_from": "the Materials Project"}, {"formula": "NiPt2", "space_group": "I4/mmm", "share_of_atoms": 0.25, "formation_energy_eV_per_atom": -0.125, "structure_is_from": "Alexandria"}, {"formula": "RhPt", "space_group": "I4_1/amd", "share_of_atoms": 0.25, "formation_energy_eV_per_atom": -0.029, "structure_is_from": "Alexandria"}], "energy_above_that_mixture_meV_per_atom": 29}, "run_times": {"relaxation_and_ground_state": ["The learned potential PET-OMat, first guess at the structure, which DFT may not use (12 atoms): 8 s on 4 vCPUs (AMD EPYC).", "r²SCAN single point, 2 runs (12 atoms): 12 s (48 k-points, spin-polarised) and 15 s (288 k-points, light settings) on 4 vCPUs (Intel Xeon).", "r²SCAN single point, 18 runs (spin-polarised): from 17 s (12 atoms, 288 k-points, light settings) to 2.5 min (24 atoms, 144 k-points, light settings) on 16 vCPUs (Intel Xeon), summing to 15 min.", "r²SCAN relaxation, 3 runs (spin-polarised): from 22 s (12 atoms, 288 k-points, 5 steps) to 2.2 min (24 atoms, 270 k-points, 4 steps) on 16 vCPUs (Intel Xeon), summing to 3.6 min.", "r²SCAN single point with band energies (12 atoms, 540 k-points, bands at 192 k-points, spin-polarised): 78 s on 16 vCPUs (Intel Xeon).", "r²SCAN single point with density of states (12 atoms, 135 k-points, 1,080-point k-mesh for the density of states, spin-polarised): 62 s on 16 vCPUs (Intel Xeon).", "r²SCAN+SOC single point with density of states (12 atoms, 135 k-points, 1,080-point k-mesh for the density of states): 1.8 min on 16 vCPUs (Intel Xeon).", "Together these used 6.1 vCPU-hours."]}}